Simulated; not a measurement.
{"formula": "NiPt5Bi", "space_group": "P4/mmm", "property": "orbital make-up of the electronic states", "method": {"name": "r²SCAN, with Löwdin's projections of the states", "program": "our DFT code", "known_error": "In our tests on 61 crystals, our DFT code and VASP agreed within 0.05 eV on a centre and 1 point on a share nine times in ten, but another choice of orbitals often changes a share by 10 to 60% of itself, and typically moves a centre by 0.1 eV, or by 0.3 for an early metal's d and 0.7 for a metal's p."}, "notes": ["Our DFT code projects the states on free atoms' orbitals, made orthogonal by Löwdin's method, and our own script averages over energy, so counts and shares are approximate.", "A shell's centre is the mean energy of the middle 80% of its filled states, over all its element's atoms, and its marks are the means around their 10% and 90% points. Its count includes its share of the bonds, so a formally empty shell has one too.", "Energies are from the Fermi level, and states are counted down to −12 eV, or −17 for Bi 6s and Bi 6p. A shell may have gaps between its marks, so its centre is a mean and needn't be a level. Weight in a distant band can pull a mark far out, and the centre too.", "Densities of states are of both spins, and are converged to about 5%, except beside narrow peaks and in dips. Those at the Fermi level are averaged over about 0.1 eV, so beside a steep edge they take in its tail.", "The rest of the states lies in shells that aren't named, such as most elements' outer s, or in no orbital, as between the atoms. Most metals' empty p shells aren't projected on, so their neighbours' counts and shares take in part of that weight.", "These states are calculated without spin–orbit coupling, which would split Bi 6p and Pt 5d.", "The remaining notes are on the crystal's structure and ground state.", "r²SCAN can give a metal moments that are too large, or that the real one lacks, and can choose the wrong order."], "caution": "The crystal's structure or ground state is in some doubt; see the notes after the results.", "structure": {"cell": {"a": 3.887, "c": 7.982}, "sites": [["Ni", "1a", 0, 0, 0], ["Pt", "1c", 0.5, 0.5, 0], ["Pt", "4i", 0, 0.5, 0.2398], ["Bi", "1d", 0.5, 0.5, 0.5]], "relaxed_in": "r²SCAN", "starting_structure": "a calculated one from the Alexandria database"}, "values": {"filled_shells": {"Ni 3d": {"electrons_per_atom": 8.6, "centre_eV": -2.54, "lower_mark_eV": -4.7, "upper_mark_eV": -0.8}, "Pt 5d": {"electrons_per_atom": 9.0, "centre_eV": -3.29, "lower_mark_eV": -5.8, "upper_mark_eV": -1.0}, "Bi 6s": {"electrons_per_atom": 1.8, "centre_eV": -11.44, "lower_mark_eV": -12.6, "upper_mark_eV": -4.2}, "Bi 6p": {"electrons_per_atom": 3.1, "centre_eV": -4.06, "lower_mark_eV": -6.8, "upper_mark_eV": -0.9}}, "states_at_the_fermi_level_per_eV_per_atom": 0.63, "mean_states_per_eV_per_atom_in_ranges_from_the_fermi_level": {"−1.5 to 0 eV": 1.13, "−0.3 to 0 eV": 0.75, "0 to 0.3 eV": 0.68, "0 to 1.5 eV": 0.52}, "shares_at_the_fermi_level_percent": {"Pt 5d": 67, "Ni 3d": 15, "Bi 6p": 6, "Bi 6s": 2, "the rest": 10}, "states_at_the_fermi_level_per_eV_per_atom_of_its_element": {"Ni 3d": 0.65, "Pt 5d": 0.59, "Bi 6s": 0.068, "Bi 6p": 0.28}}, "ground_state": {"method": "r²SCAN", "program": "our DFT code", "energy_above_hull_meV_per_atom": 71, "magnetic_order": "antiferromagnetic"}, "notes_on_the_results": {"notes": ["Within 1.5 eV of the Fermi level the density of states, per eV and atom and averaged over about 0.1 eV, is highest (1.77) at the lower end of that range. Within 1.5 eV of the Fermi level it is lowest (0.35) at +1.45 eV.", "The remaining notes are on the crystal's structure and ground state.", "In its magnetic order, a distortion strains the crystal by up to 0.5% and shifts atoms by up to 0.02 Å, which is averaged out in the structure that is given.", "The search for the ground state has two passes, and its times and messages cover both. That descent is used where it ends clearly lower. The competing phases had no such descent, so a magnetic one may have a lower state too, which would raise the crystal against it.", "The filling of the orbitals can lower the symmetry, and so split sites and k-points that would be equivalent. The space group, polarity and names of k-points here are those of the structure with any slight distortion averaged out. To within 0.01 Å, the relaxed atoms themselves have the space group C2/m."]}, "run_times": {"this_property": ["Our DFT code, r²SCAN single point with density of states (14 atoms, 243 k-points, 1,445-point k-mesh for the density of states, spin-polarised): 10 min on 16 vCPUs (Intel Xeon)."]}}